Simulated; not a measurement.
{"formula": "Bi6IrO12", "space_group": "R-3", "property": "band gap and magnetic moments under pressure", "method": {"name": "r²SCAN, from cells of slightly less and more volume with the shape and atoms relaxed, at 0 K", "program": "dft", "known_error": "In our tests of r²SCAN on nine mostly stiff crystals without moments, the gap's dE/d ln V was on average 1.0 eV from the measured one and its dE/dP 7 meV per GPa, though a soft crystal's error per GPa can be many times that, and those tests say nothing of a magnet's slopes."}, "notes": ["The slopes leave out spin–orbit coupling, which can change them.", "The remaining notes are on the crystal's structure and ground state.", "With spin–orbit coupling a gap in r²SCAN is usually too narrow, so it needn't be nearer the real one than the gap without.", "The magnetic orders were compared without spin–orbit coupling, which is strong on Ir, and can change which is lowest.", "r²SCAN can choose the wrong magnetic order, or give one to a crystal that really has none."], "caution": "The crystal's structure or ground state is in some doubt; see the notes after the results.", "structure": {"cell": {"a": 10.344, "c": 9.329}, "sites": [["Bi", "18f", 0.0484, 0.2416, 0.6583], ["Ir", "3a", 0, 0, 0], ["O", "18f", 0.0399, 0.2027, 0.3888], ["O", "18f", 0.0452, 0.1748, 0.8856]], "relaxed_in": "r²SCAN", "starting_structure": "a calculated one from the Alexandria database"}, "values": {"gap_slope_with_pressure_meV_per_GPa": -34.3, "gap_slope_with_log_volume_eV": 2.56, "least_direct_gap_slope_with_log_volume_eV": 2.2, "log_moment_slope_with_log_volume": 0.72, "hydrostatic_bulk_modulus_GPa": 74.8}, "ground_state": {"method": "r²SCAN", "program": "dft", "energy_above_hull_meV_per_atom": 17, "band_gap_eV": 0.63, "band_gap_with_spin_orbit_eV": 0.5, "magnetic_order": "antiferromagnetic"}, "notes_on_the_results": {"notes": ["With 2% less and more volume (steps of 0.02 in ln V), and the shape and atoms relaxed, in the same magnetic order, the pressure changes by +1.67 and −1.33 GPa, which is a bulk modulus of 74.8 GPa. Each 1% of volume changes a by 0.41% and c by 0.18%.", "The r²SCAN gap changes by −53 meV when squeezed and by +49 meV when stretched, so dE/d ln V is 2.56 eV and dE/dP is −34.3 meV per GPa.", "The least direct gap changes by −45 meV when squeezed and by +43 meV when stretched, so its dE/d ln V is 2.20 eV and its dE/dP is −29.3 meV per GPa.", "The integral of the spin density's size, which is 0.14 μB per atom, changes by −1.53% when squeezed and by +1.36% when stretched, so d ln m/d ln V is 0.72.", "The remaining notes are on the crystal's structure and ground state.", "The ground state's band edges weren't searched for again with spin–orbit coupling, so its gap with that may be too wide.", "Without a U, the gap in r²SCAN of a compound with moments on an open d shell can be several times too narrow."]}, "run_times": {"this_property": ["r²SCAN relaxation in a fixed cell, 5 runs (38 atoms, 81 k-points, spin-polarised): from 21 s (1 step) to 63 s (6 steps) on 16 vCPUs (AMD EPYC), summing to 3.2 min.", "r²SCAN single point with band energies, 3 runs (38 atoms, 81 k-points, bands at 31 k-points, spin-polarised): 35 to 47 s each on 16 vCPUs (AMD EPYC), summing to 2.1 min.", "Together these used 85 vCPU-minutes."]}}